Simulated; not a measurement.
{"formula": "CsB3O5", "space_group": "P2_12_12_1", "property": "the gap in a hybrid made for molecules, with unscreened exchange at long range", "method": {"name": "a long-range corrected hybrid, starting from the crystal as relaxed in r²SCAN", "program": "dft", "settings": {"hybrid": "LC-wPBE"}, "run_in": "LC-ωPBE", "as_run": ["The DFT code calculated the crystal as relaxed in r²SCAN, with no atom moved, in LC-ωPBE, which has no exact exchange at short range and 100% at long range, on PBE."], "in_general": "CAM-B3LYP (Yanai et al., 2004) and LC-ωPBE (Vydrov and Scuseria, 2006) lack a crystal's screening. Spin–orbit coupling and zero-point motion are left out. Allowing for those, in our tests CAM-B3LYP's gaps were 1 to 3 eV too wide in semiconductors and main-group oxides, and LC-ωPBE's 4 to 5, reaching 5 and 7 with partly filled d shells. CAM-B3LYP was within about 1 eV in alkali halides and alkaline-earth fluorides. The DFT code gives the levels and the moments. Our own scripts find the band edges, taking levels between the k-mesh's points from a like hybrid of shorter range."}, "notes": ["The DFT code calculated the crystal as relaxed in r²SCAN, with no atom moved, in LC-ωPBE, which has no exact exchange at short range and 100% at long range, on PBE."], "values": {"band_gap_by_LC-ωPBE_in_eV": 12.81}, "structure": {"cell": {"a": 6.047, "b": 8.48, "c": 9.599}, "sites": [["Cs", "4a", 0.0072, 0.2359, 0.1326], ["B", "4a", 0.0306, 0.9255, 0.8038], ["B", "4a", 0.071, 0.1472, 0.6445], ["B", "4a", 0.2364, 0.6275, 0.033], ["O", "4a", 0.0447, 0.7697, 0.7745], ["O", "4a", 0.0891, 0.5619, 0.944], ["O", "4a", 0.1277, 0.4804, 0.6026], ["O", "4a", 0.1682, 0.03, 0.7387], ["O", "4a", 0.2502, 0.2159, 0.5608]], "relaxed_in": "r²SCAN", "starting_structure": "a measured one from the Crystallography Open Database"}, "notes_on_the_results": {"notes": ["Band gap (LC-ωPBE): 12.81 eV, indirect, from the zone-boundary point k = (0, 0.5, 0) to Γ. The least direct gap is 12.85 eV, at Γ. r²SCAN's own gap is 6.13 eV, from a point near k = (0, 0.23, 0) to Γ, and its least direct gap is 6.15 eV. Here k is in the reciprocal axes of the conventional cell."]}, "run_times": {"this_calculation": ["LC-ωPBE single point (36 atoms, 12 k-points): 2.1 min on 16 vCPUs (Intel Xeon).", "The DFT code, double-range-separated hybrid single point with band energies (36 atoms, 12 k-points, bands at 7 k-points): 5.2 min on 16 vCPUs (Intel Xeon).", "Together these used 1.9 vCPU-hours."]}}